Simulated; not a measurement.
{"formula": "BeS", "space_group": "F-43m", "property": "relaxed structure and ground state", "method": {"name": "rev-vdW-DF2", "program": "VASP 6.6.1", "in_general": "The crystal is relaxed with density functional theory in VASP, a plane-wave PAW code, using rev-vdW-DF2, a nonlocal van der Waals functional, with spin. DFT starts from a learned potential's guess (PET-MAD or PET-OMat) where that lies near the starting structure, and from the starting structure too where the guess goes far. A few collinear magnetic orders are tried wherever a moment survives, and the relaxation keeps the starting symmetry unless such an order lowers it. All this is at 0 K, for perfectly ordered crystals, without zero-point energy, spin–orbit coupling or a Hubbard U. VASP gives the energies, forces and stresses, and our own optimiser moves the atoms and the cell, with the stress corrected for the finite cutoff."}, "structure": {"cell": {"a": 4.861}, "sites": [["Be", "4a", 0, 0, 0], ["S", "4c", 0.25, 0.25, 0.25]], "relaxed_in": "rev-vdW-DF2", "starting_structure": "a measured one from the Crystallography Open Database", "before_relaxation": {"space_group": "F-43m", "cell": {"a": 4.85}, "sites": [["Be", "4a", 0, 0, 0], ["S", "4c", 0.25, 0.25, 0.25]]}}, "values": {"volume_Å3_per_atom": 14.36, "density_g_per_cm3": 2.38, "formation_energy_eV_per_atom": -1.175, "band_gap_eV": 3.11, "least_direct_gap_eV": 5.62, "magnetic_order": "none"}, "measured": ["Measured at an unlisted temperature: a = 4.850 Å (Wyckoff, Crystal Structures, volume 1, 1963; COD 9008836). That cell is probably in the old kX units, and so may be 0.2% too short. The relaxed volume is 0.7% larger."], "notes_on_the_results": {"notes": ["Relaxed BeS: space group F-43m, 2 atoms in the primitive cell, 14.36 Å³ per atom, 2.38 g/cm³", "Neighbours: Be has 4 S at 2.10 Å [BeS₄ tetrahedron]. S has 4 Be at 2.10 Å. The shortest Be–Be distance is 3.44 Å.", "Formation energy: −1.175 eV per atom, from hcp Be (space group P6_3/mmc) and orthorhombic S₈ (space group Fddd).", "Magnetism: no moments survive from a start with parallel spins.", "Band gap (rev-vdW-DF2): 3.11 eV, indirect, from Γ to X. The least direct gap is 5.62 eV, at a point near k = (0.11, 0.04, 0). Here k is in the reciprocal axes of the conventional cell."]}, "run_times": {"this_calculation": ["VASP, rev-vdW-DF2 single point, 2 runs (2 atoms): 8 s (6×6×6 k-mesh, spin-polarised, light settings) and 9 s (9×9×9 k-mesh) on 16 vCPUs.", "The learned potential PET-OMat, finite-difference Hessian to precondition DFT's relaxation (2 atoms): 11 s on 4 vCPUs (Intel Xeon).", "VASP, rev-vdW-DF2 relaxation (2 atoms, 6×6×6 k-mesh, 2 steps): 7 s on 16 vCPUs (Intel Xeon).", "VASP, rev-vdW-DF2 single point with band energies (2 atoms, 7×7×7 k-mesh, bands at 193 k-points): 18 s on 16 vCPUs (Intel Xeon).", "Together these used 12 vCPU-minutes."]}}